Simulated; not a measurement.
{"property": "capture of carriers at a defect's level", "host": "Hf₀.₅Zr₀.₅O₂ in hafnia's polar orthorhombic form, with Hf and Zr in alternate (001) planes", "formula": "HfZrO4", "space_group": "Pc", "defect": "Al on a site of Hf next to an interstitial H", "symbol": "Al_Hf–H_i", "level": "(-1/-2)", "method": "Every value is calculated by DFT, and not measured, in our plane-wave PAW DFT code. Each is under its method's name: the screened hybrid HSE06; DD-r²SCAN, which is r²SCAN with a share of 1/ε∞ = 0.205 of unscreened exact exchange; the middle-range hybrid HISS; or plain r²SCAN, whose gap is too narrow. The cell has 144 sites, on r²SCAN's lattice, with one mean-value k-point and smooth cutoffs centred on 510 eV (HSE06 and HISS) and 540 eV (DD-r²SCAN and r²SCAN). Each charge's start came from a search of many sites, shapes and spins in r²SCAN and HSE06, on an earlier build. HSE06 relaxed those starts. To find two states that a downhill path joins, one charge's structure is then given the other charge and relaxed. Each method relaxed both states at those spins, and followed each along the line through the minima, with closed shells kept unpolarised. Lower electronic states were searched for at both minima's structures, and not at the other points. The points take a looser SCF tolerance than the default, which moved a test's energy by under 0.2 meV. Where the carrier leaves its orbital on the defect, the difference of the two curves is extended as a straight line. Levels have Kumagai and Oba's correction (Phys. Rev. B 89, 195205), and count from that method's own band edges. The ions beyond the cell are added, as a second vibration that a point charge displaces, to the relaxation energies, Huang–Rhys factors, light, barriers and cross-sections. Cross-sections follow Alkauskas, Yan and Van de Walle (Phys. Rev. B 90, 075202), on each method's anharmonic curves. All take HSE06's electron–phonon coupling with the bands within 26 meV of the edge, uncorrected for the cell's charge, and a point charge's Sommerfeld factor at HSE06's harmonic mean mass. That analysis is by our own code. There is no spin–orbit coupling, dispersion term, vibrational entropy or narrowing of the gap by vibrations.", "lab_check": {"result": "This kind missed most of the marks that were set before it was compared with measurements. Only its levels passed. The figures are HSE06's, mostly for Si, Ge and GaN, and no gate oxide or silicon nitride was checked.", "levels": "Passed in HSE06 and DD-r²SCAN, and missed in the other two. 55 of 57 were found, and missed by 0.13 eV on average (10% of the gap), and by up to 0.67. DD-r²SCAN's missed by 0.13, HISS's by 0.18 and r²SCAN's by 0.28. Differences within a host missed by 0.14 eV, which is 90% of their mean size, though those over 0.2 eV had the right sign in 93% of pairs. The only three in oxides (Ga₂O₃ and ZnO) were all about 0.4 eV too shallow (34 to 71% of their depth). HSE06's gaps of GaN and AlN are 8% too narrow, and the other hybrids' 5 to 16% too wide. Oxides' gaps may be further off.", "relaxation_energies": "Missed. 20 were too large by 0.17 eV on average (53% of the measured mean), as an offset and not a factor, and the other hybrids' were larger still. In GaN about 0.07 eV of that comes from how the measured ones are defined. Changes within a host were good to 28%, and those over 0.1 eV had the right sign in 96% of pairs. Ten phonon energies were 37% too low, largely as they leave out the ions beyond the cell.", "light": "Missed. All 16 energies were too low, by 0.45 eV on average (17%; DD-r²SCAN's missed by 12% and HISS's by 11%) and by up to 1.3 in ZnO, though changes over 0.2 eV within a host all had the right sign. Ten widths in GaN were within 11% on average, but their order was unreliable.", "cross_sections": "Missed badly. 30 of 44 got a value. The 16 that release under three times their relaxation energy were off by a median factor of 10, and by up to 10⁵. The other 14 were off by a median factor of about 6,000, and by up to 10¹⁰ or more, nearly all too low, as were all 7 at attractive centres.", "barriers": "Missed. The cross-sections' own had a value for only 11, which missed by 0.02 eV on average, or as much as their size. Of the 16 classical barriers on the curves, 8 were under 0.1 eV, and the rest were 0.12 to 2.3 eV. So a high barrier or a small cross-section here doesn't show that the real capture is slow."}, "known_error": "A random sample, of 69 levels of 25 defects, was repeated in HSE06 in a cell about twice as large, at one k-point. In gaps over 2 eV the levels moved by 0.3% of the gap on average, the relaxation energies by 1.5% of their mean and the barriers by 5% of theirs. In narrower gaps those were 1.3%, 7% and 27%, the last mostly in a few cases. Cross-sections typically moved under twofold, but at worst by over 10⁵ (in Ge). By the later, fuller set of those repeats, about one in nine distances between the minima, and one in seven Huang–Rhys factors, moved by 10% or more. Searching 26 crossings in all coordinates changed their barriers by about 20% of their mean, and lowered 5 by over 0.1 eV. In a small cell, VASP's HSE06 repeated 172 sums of the two relaxation energies to 0.3% of their mean in the wider gaps, and to 0.5% in the narrower. In one more it ended in another electronic state, and was 55% higher. A barrier that rests on an extended curve is rough. Searching 61 defects again, with three times the random moves, found a lower state at 7 of their 183 stable charges (4%).", "definitions": "Q is the mass-weighted distance along the straight line from the higher charge's minimum (x = 0) to the lower's (x = 1). A charge's relaxation energy is its energy at the other's structure above its own minimum. Its phonon energy is from the cell's curvature along Q about that minimum, and its Huang–Rhys factor counts the phonons in its relaxation. A barrier on the curves is the least classical energy at which the two states meet, with the carrier at its band's edge. Tunnelling or a crossing off the line can make a real activation energy far lower, and a repulsive centre's field adds to it. Marcus's is (released − λ)²/4λ, for the mean relaxation energy λ, where the two are within twofold. A capture is inverted if it releases more than the final charge's relaxation energy. Light's energies are vertical ones, between the level and that band's edge. They're given where they lie in the gap and both charges keep the carrier on the defect, and don't show that it glows. A width is at half height, for a Gaussian. It takes one vibration along the line for all those in the cell, and so is narrower than they would give wherever soft and stiff ones both take part. A cross-section is for direct capture by many phonons alone, into one final structure, and is the coefficient over √(3kT/m), with the density-of-states mass. It leaves out capture through excited or hydrogen-like states, other vibrations, Auger capture and light, so a real one can be far larger. The carrier is taken to be in its band, though many oxides trap holes by themselves. A host's atom between the sites, with an empty site beside it, has sometimes just swung aside by about 1 Å, with its bonds whole. A small v is a vacancy.", "notes_with_values_in_HSE06_unless_they_name_another_method": ["In this host HSE06 traps a hole with no defect, about 0.35 eV from its band's edge. So a defect binds one only by as much as its level is deeper than that.", "Some of these results are doubtful; see the notes after them."], "band_gap_eV": {"HSE06": 5.62, "DD-r²SCAN": 6.33, "HISS": 6.49, "r²SCAN": 4.47}, "level_above_valence_band_eV": {"HSE06": 5.49, "DD-r²SCAN": 5.97, "HISS": 6.36}, "distance_between_the_minima_u½Å": {"HSE06": 4.51, "DD-r²SCAN": 4.72, "HISS": 5.04}, "longest_move_of_an_atom_Å": {"HSE06": 0.44, "DD-r²SCAN": 0.45, "HISS": 0.49}, "part_of_each_relaxation_energy_from_ions_beyond_the_cell_eV": 0.29, "states": [{"charge": -1, "net_spin_μB": 1, "structure_in_HSE06": "One Al lies 0.42 Å from a 7-fold site of Hf, with 6 O at 1.88 to 2.04 Å and 1 H at 2.19 Å. One H lies between the sites, with 1 O at 0.97 Å. Those two atoms are 2.19 Å apart.", "relaxation_energy_eV": {"HSE06": 1.2, "DD-r²SCAN": 1.26, "HISS": 1.4}, "phonon_energy_meV": {"HSE06": 20, "DD-r²SCAN": 20, "HISS": 22}, "Huang_Rhys_factor": {"HSE06": 49.0, "DD-r²SCAN": 52.0, "HISS": 54.0}}, {"charge": -2, "net_spin_μB": 0, "structure_in_HSE06": "One Al lies 0.44 Å from a 7-fold site of Hf, with 6 O at 1.88 to 2.05 Å and 1 H at 2.18 Å. One H lies between the sites, with 1 O at 0.97 Å. Those two atoms are 2.18 Å apart. Of the host's other atoms, these have drawn together: Zr–O from 3.23 to 2.49 Å.", "relaxation_is_a_rough_one_from_an_extended_curve_in": "HSE06, DD-r²SCAN and HISS", "relaxation_energy_eV": {"HSE06": 0.83, "DD-r²SCAN": 0.95, "HISS": 1.11}, "phonon_energy_meV": {"HSE06": 22, "DD-r²SCAN": 23, "HISS": 25}, "Huang_Rhys_factor": {"HSE06": 28.0, "DD-r²SCAN": 32.0, "HISS": 37.0}}], "electron_capture": {"reaction": "Al_Hf–H_i(-1) + e⁻ → Al_Hf–H_i(-2)", "centre": "repulsive", "energy_released_eV": {"HSE06": 0.13, "DD-r²SCAN": 0.36, "HISS": 0.14}, "Marcus's_barrier_eV": {"HSE06": 0.19, "DD-r²SCAN": 0.13, "HISS": 0.25}, "absorbed_light_that_frees_the_carrier_eV": {"HSE06": 1.33, "DD-r²SCAN": 1.62, "HISS": 1.54}, "direct_multiphonon_cross_section_at_300_K_cm²": {"HSE06": 3.3e-19, "DD-r²SCAN": 7.4e-18, "HISS": 5.7e-21}, "its_range_among_the_hybrids_in_decades": 3.1, "in_HSE06": {"coupling_eV_per_u½Å": 0.031, "coupling_taken_at": "Al_Hf–H_i(-2)", "Sommerfeld_factor_at_300_K": 0.015, "coefficient_at_300_K_cm³_per_s": 2.9e-12, "cross_section_cm²": {"150 K": 5.1e-22, "450 K": 4.5e-18}, "its_activation_energy_near_300_K_eV": 0.19}}, "hole_capture": {"reaction": "Al_Hf–H_i(-2) + h⁺ → Al_Hf–H_i(-1)", "centre": "attractive", "energy_released_eV": {"HSE06": 5.49, "DD-r²SCAN": 5.97, "HISS": 6.36}, "barrier_on_the_curves_eV": {"HSE06": "over 2.5", "DD-r²SCAN": "over 2.5", "HISS": "over 2.5"}, "Marcus's_barrier_eV": {"HSE06": "over 2.5", "DD-r²SCAN": "over 2.5", "HISS": "over 2.5"}, "emitted_light_eV": {"HSE06": 4.29, "DD-r²SCAN": 4.71, "HISS": 4.96}, "its_width_at_0_K_eV": {"HSE06": 0.48, "DD-r²SCAN": 0.49, "HISS": 0.49}, "doubts_on_the_cross_section": "In HSE06 the capture releases over three times its relaxation energy, where one vibration gives far too little, and other routes usually take over. An attractive centre often captures much faster through its hydrogen-like states.", "direct_multiphonon_cross_section_at_300_K_cm²": {"HSE06": "under 1e-24", "DD-r²SCAN": "under 1e-24", "HISS": "under 1e-24"}, "in_HSE06": {"coupling_eV_per_u½Å": 0.013, "coupling_taken_at": "Al_Hf–H_i(-2)", "Sommerfeld_factor_at_300_K": 18.0}}, "agreement_between_methods": {"the_level_lies": {"in the gap's upper half": "HSE06, DD-r²SCAN and HISS"}, "the_lower_barrier_on_the_curves_is": {"the electron's": "HSE06, DD-r²SCAN and HISS"}, "the_electron's_capture_is": {"not inverted": "HSE06, DD-r²SCAN and HISS"}, "the_hole's_capture_is": {"inverted": "HSE06, DD-r²SCAN and HISS"}, "range_of_λ_among_the_hybrids_as_percent_of_its_mean": 21}, "atoms_in_HSE06": {"orbital_that_takes_the_carrier": "By Löwdin's projections at x = 0.5 and one k-point, which can make like atoms differ, it has 35% on Zr2 (mostly d), 19% on Hf3 (mostly d) and 7% on Hf4 (mostly d), and 21% on the half of the atoms that is furthest from the defect.", "bonds_and_near_distances_that_change_most_Å_from_-1_to_-2": ["Zr3–O11 3.060 → 2.488", "Hf3–O13 2.336 → 2.589", "O12–Hf2 2.302 → 2.449", "Zr3–O9 2.145 → 2.262", "Zr2–O1 2.476 → 2.567", "O10–Hf3 2.144 → 2.218"], "columns": "atom | place at x = 0, in Å from the defect's middle | move to x = 1, in Å | moments at x = 0 and 1, in μB | Bader charges likewise", "nearest_atoms": ["Al1 | 0.92 0.29 0.52 | 0.01 -0.01 0.01 | 0.00 0.00 | 2.58 2.58", "H1 | -0.92 -0.29 -0.52 | 0.02 0.00 -0.01 | 0.00 0.00 | 0.59 0.59", "O1 | -0.26 -0.98 -0.35 | 0.01 0.00 0.03 | 0.01 0.00 | -1.43 -1.42", "O2 | -1.20 1.44 -1.15 | 0.00 0.01 0.01 | 0.00 0.00 | -1.34 -1.34", "O3 | 1.15 -0.71 2.09 | 0.00 -0.01 0.01 | 0.00 0.00 | -1.46 -1.46", "O4 | 2.33 -0.69 -0.36 | 0.02 0.01 0.03 | 0.00 0.00 | -1.46 -1.46", "O5 | 1.90 1.59 1.55 | 0.00 0.00 0.01 | 0.00 0.00 | -1.46 -1.46", "O6 | 1.53 1.58 -0.90 | 0.00 0.01 0.01 | 0.00 0.00 | -1.46 -1.46", "O7 | -2.91 -0.71 -0.48 | 0.00 0.01 0.03 | 0.00 0.00 | -1.39 -1.39", "O8 | -0.65 1.27 1.39 | 0.00 0.00 0.01 | 0.00 0.00 | -1.45 -1.45", "Zr1 | -2.44 0.35 -2.35 | -0.02 0.02 0.02 | 0.02 0.00 | 2.70 2.70", "Hf1 | -2.10 -2.39 0.34 | 0.02 0.01 -0.01 | 0.00 0.00 | 2.76 2.76", "Zr2 | 0.25 -2.37 -2.34 | -0.01 -0.01 -0.08 | 0.53 0.00 | 2.36 2.21", "O9 | 1.86 -3.40 1.53 | 0.03 -0.03 0.02 | 0.00 0.00 | -1.39 -1.40", "Hf2 | 5.86 -4.74 5.34 | -0.02 -0.12 0.05 | 0.01 0.00 | 2.77 2.70", "Hf3 | 3.27 -7.42 5.39 | 0.16 0.04 0.06 | 0.09 0.00 | 2.73 2.40", "O10 | 1.82 -8.41 6.63 | 0.00 0.02 -0.03 | 0.00 0.00 | -1.39 -1.39", "O11 | 4.92 -6.34 4.50 | -0.20 0.23 -0.32 | 0.03 0.00 | -1.39 -1.41", "O12 | 4.26 -3.72 4.04 | -0.04 0.10 0.00 | 0.00 0.00 | -1.39 -1.37", "Zr3 | 2.90 -4.77 2.82 | 0.08 -0.10 0.10 | 0.01 0.00 | 2.74 2.73", "O13 | 1.62 -8.44 4.08 | -0.05 -0.05 -0.06 | 0.00 0.00 | -1.39 -1.38", "Hf4 | 0.60 -4.71 -4.81 | -0.01 0.07 -0.01 | 0.03 0.00 | 2.77 2.71"]}, "curves_in_HSE06": {"columns": "x | Q in u½Å | the cell's energy in eV above its own minimum, of Al_Hf–H_i(-1) | of Al_Hf–H_i(-2). Brackets mark a point that the curve leaves out, as one charge's electrons are changing their state there or before it, and a dash one that wasn't obtained.", "points": ["-1.36 | -6.12 | 2.634 | –", "-1.05 | -4.73 | 1.436 | –", "-0.73 | -3.31 | 0.637 | (1.034)", "-0.40 | -1.79 | 0.169 | (0.662)", "0.00 | 0.00 | 0.000 | (0.476)", "0.25 | 1.13 | 0.056 | 0.351", "0.50 | 2.26 | 0.219 | 0.199", "0.75 | 3.38 | 0.496 | 0.062", "1.00 | 4.51 | 0.912 | 0.000", "1.40 | 6.31 | 1.969 | 0.239", "1.61 | 7.27 | 2.804 | 0.634", "1.86 | 8.40 | 4.122 | 1.443", "2.09 | 9.45 | 5.802 | 2.656"]}, "host_crystal": {"primitive_cell_Å": ["0.0000 5.0511 0.0000", "-0.0077 0.0000 5.0781", "5.2654 0.0000 -0.0080"], "supercell_matrix": [[-2, 1, -1], [1, -2, -1], [-1, -2, 1]], "nearest_image_Å": 12.5, "means_over_directions_in_r²SCAN": {"optical_permittivity": 4.88, "static_permittivity": 23.6, "mean_longitudinal_optical_phonon_meV": 83}, "masses_of_one_band_and_valley_in_HSE06": {"electron": {"density_of_states": 1.8, "harmonic_mean": 1.8}, "hole": {"density_of_states": 2.5, "harmonic_mean": 1.7}}}, "notes_on_the_results": {"notes_with_values_in_HSE06_unless_they_name_another_method": ["Al_Hf–H_i(-1) is never the lowest charge (a negative U), by at least 1.04 eV: 0 and -2 are equal at 4.41 eV from the valence band's edge.", "This Al_Hf–H_i(-2) lies 2.12 eV above the lowest that was found at that charge, and so is metastable. The level between the two charges' lowest states is at 3.37 eV from the valence band's edge.", "In r²SCAN a carrier spread over the cell on relaxing, so there are no values.", "With no defect, this host traps electrons in HSE06, and this level is little deeper than that, if at all. "]}, "run_times": ["HSE06 relaxation and search for lower electronic states in our DFT code, 4 runs (145 atoms): 29 to 51 s each on one H100.", "HSE06 in our DFT code: both charges' relaxations, the points of both curves, and the searches for lower electronic states (145 atoms): 243 s on one H100.", "HSE06 relaxation of the perfect supercell, and band edges in the primitive cell, in our DFT code (144 atoms): 24 s on one H200.", "HSE06 electron–phonon couplings with the band edges in our DFT code (145 atoms): 74 s on one H100.", "DD-r²SCAN in our DFT code: both charges' relaxations, the points of both curves, and the searches for lower electronic states (145 atoms): 303 s on one H100.", "DD-r²SCAN relaxation of the perfect supercell, and band edges in the primitive cell, in our DFT code (144 atoms): 24 s on one H200.", "HISS in our DFT code: both charges' relaxations, the points of both curves, and the searches for lower electronic states (145 atoms): 348 s on one H100.", "HISS relaxation of the perfect supercell, and band edges in the primitive cell, in our DFT code (144 atoms): 34 s on one H200.", "r²SCAN in our DFT code: both charges' relaxations, the points of both curves, and the searches for lower electronic states (145 atoms): 1,432 s on 32 vCPUs (AMD EPYC 9755).", "r²SCAN relaxation of the perfect supercell, and band edges in the primitive cell, in our DFT code (144 atoms): 17 s on 32 vCPUs (AMD EPYC)."]}